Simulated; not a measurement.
{"formula": "SrPt2ZnAl", "space_group": "I-4m2", "property": "vacancy", "of": {"defect": "Pt vacancy", "charge": 0}, "method": {"name": "r²SCAN supercell, relaxed in a fixed cell", "program": "dft", "known_error": "In 25 pure metals the vacancy's energy was 0.3 eV from the measured one on average and up to 1.1 eV off; no alloy or metallic compound was checked, and of magnetic compounds only two oxides, whose O vacancies were 0.3 and 0.9 eV too high."}, "notes": ["It is in a supercell of 50 atoms that repeats every 9.4 Å.", "In the compound the chemical potential of Pt is at most its element's, and wherever it is lower, the vacancy costs less by as much.", "The values leave out spin–orbit coupling."], "values": {"formation_energy_with_its_atom_put_in_its_element_eV": 2.35, "the_same_with_no_atom_moved_eV": 2.5, "element_as": "fcc Pt (space group Fm-3m)", "change_of_net_moment_muB": 0.0}, "structure": {"cell": {"a": 4.193, "c": 11.228}, "sites": [["Sr", "2a", 0, 0, 0], ["Pt", "4e", 0, 0, 0.3781], ["Zn", "2c", 0, 0.5, 0.25], ["Al", "2d", 0, 0.5, 0.75]], "relaxed_in": "r²SCAN", "starting_structure": "a calculated one from the Alexandria database"}, "ground_state": {"method": "r²SCAN", "program": "dft", "energy_above_hull_meV_per_atom": 22, "magnetic_order": "none"}, "notes_on_the_results": {"notes": ["Relaxing moves the nearest atoms: 2 Zn by 0.12 Å inwards; 2 Al by 0.13 Å outwards; 1 Pt by 0.18 Å outwards.", "A learned potential (PET-OMat) gave DFT its first guess, and found no other low minimum by pushing the atoms around this vacancy."]}, "run_times": {"this_property": ["The learned potential PET-OMat, relaxations of a supercell with a vacancy (49 atoms, 1 defect position): 32 s on 16 vCPUs (AMD EPYC).", "r²SCAN relaxation in a fixed cell, 2 runs (18 k-points, 4 steps): 27 s (49 atoms) and 54 s (50 atoms) on 16 vCPUs.", "r²SCAN single point, 5 runs: from 24 s (5 atoms, 1,750 k-points) to 3.1 min (49 atoms, 175 k-points) on 16 vCPUs (AMD EPYC), summing to 6.4 min.", "r²SCAN single point (5 atoms, 180 k-points): 27 s on 4 vCPUs (Intel Xeon).", "Together these used 2.2 vCPU-hours.", "Its runs, timed or not, include those on the perfect crystal, but not any shared ones behind its element's energy."]}}